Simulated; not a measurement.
{"formula": "Ba2Pd5P", "space_group": "I4mm", "property": "relaxed structure and formation energy", "method": {"name": "r²SCAN", "program": "dft", "known_error": "On alloys and other crystals with few anions or none in our tests, it missed measured formation enthalpies by 0.05 eV per atom and volumes by 1.5% on average. Its competing phases and elements may have used any of our builds. Put on one zero, their energies agreed within 0.13 meV per atom in nine of ten, but about one magnetic run in fifty ended in another state."}, "notes": ["A learned potential took the relaxation's first steps, and DFT finished it. No distortion of lower symmetry was looked for, except any that an order of spins or orbitals brings, so the crystal may be unstable against one.", "The hull is built from a list of measured and predicted phases of these elements, in the same method. Most of those were relaxed by a learned potential and then loosely by DFT, which in a few left the potential's cell as it was.", "In our tests the cohesive energies of 22 transition metals missed by 0.4 eV per atom on average, and a compound carries its elements' errors in proportion.", "The states at the Fermi level are averaged over about 0.1 eV.", "A label such as Pd1 counts that element's sites, in the structure's order.", "The formation energy is relative to bcc Ba, fcc Pd (ferromagnetic in r²SCAN, unlike the real metal; the moments lower that metal by about 10 meV per Pd atom) and black P (measured enthalpies usually start from red P or else from white P, which lies higher).", "Our list of phases has no other structure of this formula, so none was compared."], "values": {"formation_energy_eV_per_atom": -0.708, "energy_above_hull_meV_per_atom": 59, "cohesive_energy_eV_per_atom": 4.2, "band_gap_eV": 0.0, "states_at_fermi_level_per_eV_per_atom": 0.23, "unenhanced_sommerfeld_coefficient_mJ_per_K2_per_mol_of_atoms": 0.55, "density_g_per_cm3": 7.73, "volume_Å3_per_atom": 22.49, "magnetic_order": "none", "dimensions_of_bonding": 3, "is_polar": true, "nearest_neighbours_Å": {"Pd–P": 2.34, "Ba–Pd": 3.03}, "neighbours": {"Ba": "10 Pd (2 at 3.03, 4 at 3.30 and 4 at 3.33 Å) and 2 P at 3.45 Å", "Pd1": "1 P at 2.41 Å, 4 Pd at 2.77 Å and 4 Ba at 3.03 Å", "Pd2": "1 P at 2.34 Å, 5 Pd (1 at 2.77, 2 at 2.80 and 2 at 3.12 Å) and 4 Ba (2 at 3.30 and 2 at 3.33 Å)", "P": "5 Pd (4 at 2.34 and 1 at 2.41 Å) and 4 Ba at 3.45 Å"}, "lowest_mixture_of_other_formulas": [{"formula": "BaPd3P", "space_group": "I4_1md", "share_of_atoms": 0.625, "formation_energy_eV_per_atom": -0.837, "structure_is_from": "OQMD"}, {"formula": "BaPd2", "space_group": "Fd-3m", "share_of_atoms": 0.375, "formation_energy_eV_per_atom": -0.648, "structure_is_from": "the Materials Project"}], "energy_above_that_mixture_meV_per_atom": 59}, "structure": {"cell": {"a": 5.919, "c": 10.273}, "sites": [["Ba", "4b", 0, 0.5, 0], ["Pd", "2a", 0, 0, 0.0629], ["Pd", "8c", 0.2368, 0.2368, 0.2515], ["P", "2a", 0, 0, 0.8278]], "relaxed_in": "r²SCAN", "before_relaxation": {"source": "a calculated one from the Open Quantum Materials Database", "space_group": "I4mm", "cell": {"a": 5.988, "c": 10.372}, "sites": [["Ba", "4b", 0, 0.5, 0], ["Pd", "2a", 0, 0, 0.0634], ["Pd", "8c", 0.2382, 0.2382, 0.2518], ["P", "2a", 0, 0, 0.829]]}}, "notes_on_the_results": {"notes": ["No lower state came from starting with parallel spins."]}, "run_times": {"relaxation_and_ground_state": ["The learned potential PET-MAD, first guess at the structure, which DFT may not use (8 atoms): 9 s on 4 vCPUs (Intel Xeon).", "r²SCAN single point, 5 runs (8 atoms): from 8 s (200 k-points, light settings) to 21 s (600 k-points) on 4 vCPUs (AMD EPYC), summing to 72 s.", "r²SCAN relaxation (8 atoms, 245 k-points, 5 steps): 21 s on 4 vCPUs (AMD EPYC).", "r²SCAN single point with band energies (8 atoms, 245 k-points, bands at 114 k-points): 37 s on 4 vCPUs (AMD EPYC).", "Together these used 9.3 vCPU-minutes."]}}